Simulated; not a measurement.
{"formula": "Ba2TmNbO6", "space_group": "Fm-3m", "property": "point defect", "of": {"defect": "La on Ba's site"}, "method": {"name": "r²SCAN supercell at one k-point, searched from several starting structures in PBEsol, relaxed in VASP, given its energies by single points in our DFT code, corrected for its size, and set against HSE06's band edges", "program": "VASP 6.6.1 for the supercells' structures, with our DFT code for their energies, our DFT code for the band edges and the permittivity, and pydefect 0.10.1 for the correction", "known_error": "Twenty donors' levels were 0.15 eV from measured ones on average, but the seven deeper than 0.1 eV were 0.4 off and the worst 1.4; formation energies were 0.5 eV off for Schottky and Frenkel pairs, nearly all in halides, and a like calculation of neutral oxygen vacancies was 0.8 eV off. All those tests but the oxygen vacancies' had VASP's energies for the supercells, and not our DFT code's. The cells weren't relaxed again in our DFT code, which would usually change the energies only slightly. A capture's relaxation and emission peak are more sensitive to that."}, "notes": ["Charges from +1 to −1 were calculated, in a supercell of 60 atoms whose images lie 10.3 Å apart. There, at one mean-value k-point, away from Γ, VASP relaxed nine defect structures with PBEsol, and then, with r²SCAN, the best at each charge that the defect held. A relaxation stops, often at its first step in the second functional, once it is predicted to gain under 4 meV more in the first or 8 meV in the second, and that gain is counted. One that runs out of steps may have up to 50 meV left. The size correction (after Kumagai and Oba) uses a static permittivity of 45.", "Aligned by the mean electrostatic potential, HSE06's valence-band top lies 0.72 eV below r²SCAN's, and its conduction-band bottom 0.32 eV above r²SCAN's, whose gap is 3.46 eV with the supercell's settings. The 4f electrons of Tm are held in the core, so any band edge, level or trapping that they would bring is left out. Unless it is said below, a deep level stays put while those edges move, so its depth changes by that edge's shift.", "Only the nearest neighbours are listed, so longer bonds may be left out. In such a compound of Nb, HSE06's gap may be too wide as well as too narrow, and the levels' depths err with it. The edges' error also passes into the formation energies of charged states, and of those with a shallow or localised carrier.", "The remaining notes are on the crystal's structure and ground state.", "Tm is calculated as trivalent, with its 4f electrons held in the core, so their moment and levels are left out. Its PAW file is pslibrary's, regenerated with an added f projector that was set by agreement with VASP.", "Tm's empty 4f level may really lie below the conduction band, and narrow the gap.", "The gap in r²SCAN is usually too narrow, unless a real 4f level lies inside it."], "caution": "Some of these results are doubtful; see the notes after them.", "structure": {"cell": {"a": 8.396}, "sites": [["Ba", "8c", 0.25, 0.25, 0.25], ["Tm", "4a", 0, 0, 0], ["Nb", "4b", 0.5, 0.5, 0.5], ["O", "24e", 0.2622, 0, 0]], "relaxed_in": "r²SCAN", "starting_structure": "a calculated one from the Materials Project"}, "values": {"host_band_gap_eV": 4.5, "stable_charges": [1, 0], "further_charges_may_be_stable": true, "transition_levels": [{"charges": "+1/0", "above_valence_band_eV": 4.11, "below_conduction_band_eV": 0.39, "kind": "electron localised at the defect"}], "formation_energy_with_fermi_level_at_valence_band_top_eV": {"+1": -3.23, "0": 0.88}, "formation_energy_with_fermi_level_in_mid_gap_eV": -0.98, "growth_for_these_energies": {"favours_the_defect": "most", "chemical_potentials_from_elements_at_0_K_eV": {"La": -2.22, "Ba": -1.7}, "in_equilibrium_with": ["elemental Nb", "solid Tm₂O₃ from the Materials Project", "solid La₃NbO₇ from the Materials Project", "solid LaTmO₃ from the Materials Project"]}, "unpaired_electrons": {"+1": 0, "0": 1}, "capture_of_a_carrier": {"charge_before": 0, "captures": "hole", "zero_phonon_line_eV": 4.11, "relaxation_energy_eV": 0.86, "mean_phonon_energy_meV": 77, "huang_rhys_factor": 11.1, "classical_barrier_to_nonradiative_capture_eV": 3.09, "emission_peak_if_radiative_eV": 3.25, "emission_width_at_300_K_eV": 0.64}}, "ground_state": {"method": "r²SCAN", "program": "our DFT code", "energy_above_hull_meV_per_atom": 0, "magnetic_order_without_4f_moments": "none"}, "notes_on_the_results": {"notes": ["The formation energies and levels are from single points in our DFT code with r²SCAN, at the same k-point, on the structures that VASP relaxed: the perfect cell's and the defect's at a charge of +1, and also as the trapped electron distorts it. The elements' energies are our DFT code's too, as the chemical potentials are. The structures, the spins, the orbitals that decide which states count and the relaxation that follows a capture are VASP's. So are r²SCAN's own gap and band edges above, and the energy by which the perfect crystal traps a carrier, which therefore compares only roughly with the energies here. Our DFT code holds the 4f electrons of Tm in the core too, with an f projector that was set by agreement with VASP.", "At the level (+1/0) the electron is localised on a single Nb (one with 6 O neighbours). Its energy is taken from the orbital that it fills, in the distorted cell with that orbital empty, since r²SCAN would spread it out, and moves with the conduction-band bottom from r²SCAN to HSE06. It isn't known whether the defect can turn negative, since no starting structure put a second electron into the first one's distortion.", "At a charge of +1, it has 9 O at 2.54 to 3.13 Å, where Ba had 12 O at 2.97 Å (of which 3 O are now 3.18 to 3.25 Å away). At a charge of 0 the defect has the localised electron. 74% of its orbital is on one Nb. The Nb's 6 bonds to O, of 1.99 to 2.07 Å, lengthen by between 0.00 and 0.09 Å.", "At a charge of 0 the defect can capture a hole from the valence-band top, which frees 4.11 eV. The atoms then move, by 2.7 amu^½ Å in mass-weighted distance, and give 0.86 eV to phonons, so the emission peaks at 3.25 eV. Of that relaxation, 0.34 eV is the correction for the cell's size, mostly for the ions' polarisation beyond it. The motion and its forces are only those within the cell. By the forces that set off that motion, the phonons' mean energy is 77 meV, and so the Huang–Rhys factor is 11. That makes the band 0.60 eV wide at half its height in the cold, and 0.64 eV at 300 K. The two states' parabolas cross 3.1 eV up, which is the classical barrier to capture without light. Any error in HSE06's gap passes into these energies. Stiff modes rule the phonons' mean energy, so the Huang–Rhys factor is a lower bound. The hole is taken from its band's edge, though by this method it first traps itself in this crystal, by 0.44 eV, which would lower the zero-phonon line by as much. In our tests in GaN, this method's emission peaks were 0.15 to 0.9 eV too low.", "Where La has a partly filled d or f shell, its levels are less sure, since r²SCAN misplaces such a shell. At a charge of −1 the extra electrons spread widely from each of the search's usual starting structures that settled in PBEsol, whose conduction band lies too low. So three distorted starting structures were relaxed again at a k-point where that band lies 0.10 eV higher. None gave a settled structure with those electrons localised in the gap. A DX centre isn't ruled out.", "By this method an electron also traps itself in the perfect crystal, by 0.18 eV, so no more than the rest of its depth binds it to the defect.", "O₂ is taken as no richer than at 1000 K and 1 bar, and all else is at 0 K. With the Fermi level less than 3.23 eV above the valence-band top its energy is below zero, so it would form until it had pushed the Fermi level back.", "Another form of this crystal is 1 meV per atom lower, so this one may be unstable to a distortion that this supercell can't hold."]}, "run_times": {"this_property": ["Our DFT code, r²SCAN single point (10 atoms, 4×4×4 k-mesh): 6 s on 4 vCPUs (AMD EPYC).", "Our DFT code, HSE06 single point (10 atoms, 4×4×4 k-mesh): 11 s on 16 vCPUs (AMD EPYC).", "Our DFT code, r²SCAN single point with band energies (10 atoms, 5×5×5 k-mesh, bands at 4 k-points): 5 s on 4 vCPUs (AMD EPYC).", "Our DFT code, r²SCAN DFPT Γ-point phonons, permittivity and Born charges with their ground state (10 atoms, 4×4×4 k-mesh, 4×4×4 k-mesh for the field's response in a reduced basis, 8×8×8 k-mesh for the sum of the electric susceptibility): 3.4 min on 4 vCPUs (AMD EPYC).", "pydefect, finite-size charge corrections, 17 runs: 2 to 4 s each on 4 vCPUs, summing to 47 s.", "Our DFT code, r²SCAN single point, 3 runs (60 atoms, 1 k-point): from 7 s to 19 s (both of those: charged cell) on 16 vCPUs (Intel Xeon), summing to 40 s.", "Our DFT code, r²SCAN single point with band energies (10 atoms, 5×5×5 k-mesh, bands at 16 k-points): 9 s on 16 vCPUs (Intel Xeon).", "Its runs, timed or not, include those on the perfect crystal, and any on an element, but not those behind its hull of competing phases."]}}